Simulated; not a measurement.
{"formula": "CoGaCr4S8", "space_group": "F-43m", "property": "piezoelectric response", "method": {"name": "r²SCAN, from the Berry phases and stresses of strained cells, the Born charges and the vibrations at Γ, at 0 K, with those charges from Berry phases, and with the electronic permittivity in PBEsol+U (U = 3.32 eV on Co and 2.8 eV on Cr), in its magnetic order and averaged over that order's domains", "program": "dft", "known_error": "In our tests of r²SCAN on three crystals like wurtzite, d₃₃ was 2 to 20% from the measured one, and a soft crystal's coefficients, or those whose electrons' and atoms' parts largely cancel, can be much further off; none of those tests was on a magnet."}, "notes": ["The coefficients are the independent ones of one structural domain, in Voigt's notation, with x along a and y in the plane of a and b. e is for a held strain, and d for a free crystal. Both change sign in the inverted crystal.", "The remaining notes are on the crystal's structure and ground state.", "r²SCAN's large moments can open a gap in a chalcogenide or pnictide of Fe, Co or Ni that is really a metal, as FeSe is, though a real gap may also be over twice as wide.", "r²SCAN can choose the wrong magnetic order, or give one to a crystal that really has none."], "caution": "The crystal's structure or ground state is in some doubt; see the notes after the results.", "structure": {"cell": {"a": 9.946}, "sites": [["Co", "4a", 0, 0, 0], ["Ga", "4c", 0.25, 0.25, 0.25], ["Cr", "16e", 0.6284, 0.6284, 0.6284], ["S", "16e", 0.3832, 0.3832, 0.3832], ["S", "16e", 0.8674, 0.8674, 0.8674]], "relaxed_in": "r²SCAN", "starting_structure": "a guess, made by putting other elements into another crystal's structure, and relaxing or resizing it with learned potentials"}, "values": {"largest_longitudinal_e_C_per_m2": 0.24, "largest_longitudinal_d_pC_per_N": 2.3, "largest_shear_d_pC_per_N": 4.0, "size_of_hydrostatic_d_pC_per_N": 0.0, "largest_longitudinal_g_mV_m_per_N": 16.8, "largest_thickness_coupling_k2_percent": 0.3, "largest_shear_thickness_coupling_k2_percent": 0.6, "largest_clamped_film_e31f_C_per_m2": 0.21, "largest_harvesting_figure_GPa": 0.34, "e_C_per_m2": {"e14": -0.2}, "d_pC_per_N": {"d14": -4.0}, "elastic_constants_GPa": {"C11": 145, "C12": 70.4, "C44": 51.8}}, "ground_state": {"method": "r²SCAN", "program": "dft", "energy_above_hull_meV_per_atom": 0, "magnetic_order": "antiferromagnetic"}, "notes_on_the_results": {"notes": ["Perturbation theory here doesn't take r²SCAN with spin, so the electronic permittivity, on which k² and g rest in part, is PBEsol+U's. HSE06 gave no electronic permittivity. The response to a field didn't converge with the k-points of our usual mesh, and no finer one was run. So PBEsol stood in for HSE06, with a U of 3.32 eV on Co and 2.8 eV on Cr. In our tests PBEsol+U's value was 8 to 34% above HSE06's in seven magnets, and 81% in one with a narrow gap, so it doesn't compare well with another crystal's in HSE06.", "The longitudinal e is largest in size along [111], at −0.24 C/m². Of that, −0.36 comes from the electrons with the atoms held, and +0.12 from the atoms' shifts, which follow the vibration at 347 cm⁻¹ (85% S and 11% Ga, by kinetic energy).", "A plate's most nearly longitudinal thickness vibration has a coupling k² of up to 0.3%, with the plate's normal along [111]. Along it, the static permittivity with the cell held is 15.2, and the stiffness against stretching is 164 GPa. A shear thickness vibration's k² is up to 0.6%, with the normal along [110]. Its motion is along (x, y, z) = (0.00, 0.00, 1.00), with an e of 0.20 C/m² in size and a stiffness at zero field of 51.8 GPa. The static permittivity along that normal is 15.2.", "In a film that its substrate holds in the plane, the transverse coefficient e₃₁,f, which is the charge on its faces for a stretch in the plane, is up to 0.21 C/m² in size, with the film's normal along (x, y, z) = (0.50, 0.50, 0.71). With that normal, e₃₁,f is +0.21 C/m² for a stretch along (x, y, z) = (0.71, −0.71, 0.00), against +0.16 for one across that. Of the +0.21, +0.33 comes from the electrons with the atoms held, and −0.12 from the atoms' shifts, which follow the vibration at 347 cm⁻¹ (85% S and 11% Ga, by kinetic energy). The harvesting figure e₃₁,f²/ε is up to 0.34 GPa, with the normal along (x, y, z) = (0.50, 0.50, 0.71), where the film's relative permittivity is 15.3.", "In size, the largest longitudinal d is 2.3 pC/N, along [111]. The largest voltage coefficient g of a plate with electrodes on its faces, which is d over the free crystal's permittivity, both along its normal, is 16.8 mV m/N, along [111]. The largest shear coefficient of any cut is 4.0 pC/N in size, with the field along [001], and the shear in the plane normal to the field. The crystal isn't polar, so an equal pressure on all sides gives no polarisation.", "For comparison, the crystal was relaxed again and calculated wholly in PBEsol, with a U of 3.32 eV on Co and 2.8 eV on Cr. Its volume there is 0.7% smaller. Its gap on the k-mesh is then 0.66 eV. That gives a largest longitudinal e of 0.20 C/m² and d of 2.9 pC/N. That relaxation, and any run in PBEsol with phonons or Berry phases, count in this record's times, but not in its values.", "The remaining notes are on the crystal's structure and ground state.", "In its magnetic order, a distortion strains the crystal by up to 0.4% and shifts atoms by up to 0.06 Å, which is averaged out in the structure that is given."]}, "run_times": {"this_property": ["r²SCAN finite-difference Γ-point phonons with their ground state (28 atoms, 108 k-points, spin-polarised): 16 min on 16 vCPUs (AMD EPYC).", "r²SCAN single point with Berry-phase polarisation, 28 runs (28 atoms, spin-polarised): from 39 s (7×7×7 k-mesh) to 5.1 min (6×6×6 k-mesh) on 16 vCPUs, summing to 68 min.", "HSE06 single point (28 atoms, 25 k-points, spin-polarised): 48 s on 16 vCPUs (AMD EPYC).", "HSE06 DFPT permittivity and Born charges with their ground state (28 atoms, 25 k-points, spin-polarised): 78 min on 32 vCPUs (AMD EPYC).", "PBEsol+U single point, 2 runs (28 atoms, 25 k-points, spin-polarised): 30 to 33 s each on 4 vCPUs (Intel Xeon).", "PBEsol+U single point, 3 runs (28 atoms, spin-polarised): from 12 s to 18 s (both of those: 108 k-points) on 16 vCPUs (AMD EPYC), summing to 45 s.", "PBEsol+U search for the lowest filling of the orbitals (28 atoms, 4 k-points, spin-polarised, light settings): 73 s on 4 vCPUs (Intel Xeon).", "PBEsol+U single point with band energies, 4 runs (28 atoms, 108 k-points, spin-polarised): from 18 s (bands at 4 k-points) to 69 s (bands at 36 k-points) on 16 vCPUs, summing to 2.5 min.", "PBEsol+U DFPT permittivity and Born charges with their ground state (28 atoms, 108 k-points, 144-point k-mesh for the field's response in a reduced basis, spin-polarised): 6.1 min on 32 vCPUs (AMD EPYC).", "PBEsol+U relaxation (28 atoms, 32 k-points, spin-polarised, 6 steps): 18 s on 16 vCPUs (AMD EPYC).", "PBEsol+U DFPT Γ-point phonons, permittivity and Born charges with their ground state (28 atoms, 108 k-points, 144-point k-mesh for the field's response in a reduced basis, spin-polarised): 95 min on 32 vCPUs (Intel Xeon).", "PBEsol+U single point with Berry-phase polarisation, 5 runs (28 atoms, 7×7×7 k-mesh, spin-polarised): 39 to 86 s each on 16 vCPUs (AMD EPYC), summing to 5.8 min.", "Together these used 120 vCPU-hours."]}}